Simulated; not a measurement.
{"formula": "MnIr3", "space_group": "I4/mmm", "property": "magnetic ground state among collinear orders", "method": {"name": "r²SCAN", "program": "dft", "known_error": "On metals of V to Ni other than oxides and halides in our tests, it told rightly whether a magnet has a net moment or is an antiferromagnet in 82 of 96, made strong magnets' net moments 14% too large on average, and gave moments to 13 of 22 that have no magnetic order. Its competing phases and elements may have used one too. Put on one zero, their energies agreed within 0.13 meV per atom in nine of ten, but about one magnetic run in fifty ended in another state."}, "notes": ["The moments are spins alone, and a site's is that within a sphere whose radius is about 0.4 of its atom's shortest bond.", "The values with spin–orbit coupling rest on a further run, with no atom moved and the spins started along c. All the others leave it out.", "r²SCAN can give a metal moments that are too large, or that the real one lacks, and can choose the wrong order."], "caution": "Some of these results are doubtful; see the notes after them.", "structure": {"cell": {"a": 3.809, "c": 15.359}, "sites": [["Mn", "4e", 0, 0, 0.1237], ["Ir", "4c", 0, 0.5, 0], ["Ir", "4d", 0, 0.5, 0.25], ["Ir", "4e", 0, 0, 0.3744]], "relaxed_in": "r²SCAN", "starting_structure": "a calculated one from the Alexandria database"}, "values": {"magnetic_order": "antiferromagnetic", "kind_of_order_is_decided_in_this_method": true, "net_moment_μB_per_formula_unit": 0.0, "site_moments_μB": {"Mn": [3.45, -3.45]}, "with_spin_orbit": {"sizes_of_spin_moments_μB": {"Mn": 3.45}}, "without_it_on_the_same_k_points": {"sizes_of_spin_moments_μB": {"Mn": 3.45}}, "list_of_orders": [{"order": "the ground state's order (spins opposed in all of the Mn–Mn pairs at 3.74 Å, none at 3.82 Å and all at 4.75 Å)", "energy_meV_per_magnetic_atom": -138}, {"order": "spins opposed in none of the Mn–Mn pairs at 3.74 Å, none at 3.82 Å and all at 4.75 Å", "energy_meV_per_magnetic_atom": -95}, {"order": "spins opposed in none of the Mn–Mn pairs at 3.74 Å, half at 3.82 Å and half at 4.75 Å", "energy_meV_per_magnetic_atom": -64}, {"order": "spins opposed in none of the Mn–Mn pairs at 3.74 Å, all at 3.82 Å and half at 4.75 Å", "energy_meV_per_magnetic_atom": -35}, {"order": "parallel spins", "energy_meV_per_magnetic_atom": 0}]}, "ground_state": {"method": "r²SCAN", "program": "dft", "energy_above_hull_meV_per_atom": 12}, "notes_on_the_results": {"notes": ["By their coarse meshes of k-points, the list's energies can be several meV off.", "Spins are opposed in 1/5 of the Mn–Mn pairs at 3.81 Å and in all at 4.72 Å. The spins form alternating (001) layers, 3.9 Å apart.", "This is the lowest state found from eight collinear starts. The list's distances and energies, per Mn, are from rougher runs with fewer k-points, on the structure relaxed from parallel spins. With the two compared states relaxed and with the full k-points, this state lies 141 meV per Mn below parallel spins. The list leaves out further states, from −21 up."]}}